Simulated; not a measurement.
{"formula": "AcNp2O8", "space_group": "Cm", "property": "relaxed structure and formation energy", "method": {"name": "r²SCAN+U (U = 1 eV on Np)", "program": "dft", "known_error": "On 18 oxides and halides of Np and Pu in our tests, each left out of the fit of its elements' energies, it missed measured formation enthalpies by 0.04 eV per atom on average, but, partly against estimated enthalpies, it put some halides 0.05 to 0.27 too low."}, "notes": ["A learned potential took the relaxation's first steps, and DFT finished it. No distortion of lower symmetry was looked for, except any that an order of spins or orbitals brings, so the crystal may be unstable against one.", "The values with spin–orbit coupling rest on a further run, with no atom moved and the spins started along c. All the others leave it out.", "The hull is built from a list of measured and predicted phases of these elements, in the same method. Most of those were relaxed by a learned potential and then loosely by DFT, which in a few left the potential's cell as it was.", "The energies of the metals with a U, and of O₂, F₂ and Cl₂, each have a shift that is fitted to measured formation enthalpies.", "A label such as Np1 counts that element's sites, in the structure's order.", "The formation energy is relative to fcc Ac, Np's fitted energy and O₂'s fitted energy.", "The moments on neptunium are the spins alone, without the orbital moment, which opposes the spin and is usually as large or larger. The real moments on neptunium, and their order, may be quite different, or they may vanish.", "Actinium and neptunium have no stable isotopes, so this crystal is radioactive.", "The formation energy isn't corrected for spin–orbit coupling.", "In our tests on NpO₂ and PuO₂, the gap in r²SCAN+U was 0.9 to 1.4 eV too narrow (against the measured gaps in McCleskey et al., J. Appl. Phys. 113, 013515, 2013).", "With spin–orbit coupling a gap in r²SCAN+U is usually too narrow, so it needn't be nearer the real one than the gap without.", "r²SCAN+U can choose the wrong magnetic order, or give one to a crystal that really has none.", "With a U, an order of the f orbitals can distort a crystal far more than it really does."], "caution": "Some of these results are doubtful; see the notes after them.", "values": {"formation_energy_eV_per_atom": -2.896, "energy_above_hull_meV_per_atom": 89, "band_gap_eV": 1.36, "gap_is_direct": false, "least_direct_gap_eV": 1.42, "density_g_per_cm3": 7.81, "volume_Å3_per_atom": 16.03, "magnetic_order": "ferromagnetic", "kind_of_order_is_decided_in_this_method": false, "net_moment_μB_per_formula_unit": 1.0, "band_gap_with_spin_orbit_eV": 1.03, "dimensions_of_bonding": 3, "is_polar": true, "nearest_neighbours_Å": {"Np–O": 1.83, "Ac–O": 2.36}, "neighbours": {"Ac": "6 O at 2.36 to 2.67 Å [AcO₆ octahedron, uneven bonds, angles 77 to 105°; 1 more O at 3.21 Å]", "Np1": "6 O at 1.83 to 2.35 Å [NpO₆ octahedron, uneven bonds, angles 74 to 109°]", "Np2": "6 O at 1.86 to 2.39 Å [NpO₆ octahedron, uneven bonds, angles 71 to 112°]", "O1, O4 and O5": "1 Np at 1.86 to 2.00 Å and 1 Ac at 2.36 to 2.55 Å", "O2": "3 Np (1 at 2.19, 1 at 2.27 and 1 at 2.35 Å)", "O3": "3 Np (1 at 2.06, 1 at 2.31 and 1 at 2.39 Å)", "O6": "1 Np at 1.83 Å and 1 Ac at 2.67 Å"}, "shortest_distances_of_other_pairs_Å": {"Np–Np": 3.47}, "lowest_mixture_of_other_formulas": [{"formula": "AcNpO4", "space_group": "C2/c", "share_of_atoms": 0.545, "formation_energy_eV_per_atom": -3.576, "structure_is_from": "our own calculations"}, {"formula": "NpO3", "space_group": "I4/mcm", "share_of_atoms": 0.364, "formation_energy_eV_per_atom": -2.846, "structure_is_by_analogy": true}, {"formula": "O2", "share_of_atoms": 0.091}], "energy_above_that_mixture_meV_per_atom": 89}, "structure": {"cell": {"a": 10.252, "b": 7.762, "c": 4.487, "beta": 99.15}, "sites": [["Ac", "2a", 0, 0, 0], ["Np", "2a", 0.3618, 0, 0.697], ["Np", "2a", 0.6328, 0, 0.2686], ["O", "2a", 0.1709, 0, 0.6647], ["O", "2a", 0.4166, 0, 0.2076], ["O", "2a", 0.5647, 0, 0.7528], ["O", "2a", 0.8296, 0, 0.2981], ["O", "4b", 0.125, 0.2607, 0.2436], ["O", "4b", 0.3667, 0.2353, 0.7199]], "relaxed_in": "r²SCAN+U (U = 1 eV on Np)", "before_relaxation": {"source": "a calculated one from the Alexandria database", "space_group": "C2/m", "cell": {"a": 10.614, "b": 7.63, "c": 4.619, "beta": 94.86}, "sites": [["Ac", "2a", 0, 0, 0], ["Np", "4i", 0.3727, 0, 0.7318], ["O", "4i", 0.1897, 0, 0.7304], ["O", "4i", 0.4314, 0, 0.2371], ["O", "8j", 0.1212, 0.2521, 0.2565]]}}, "notes_on_the_results": {"notes": ["Another state ties with parallel spins, which are shown by convention.", "The lowest orders that were compared lie within 1 meV per magnetic atom of each other, so in this method the crystal would order only below about 10 K, if at all, unless other pairs of spins couple more strongly.", "The crystal's relaxation began in space group C2/m with 11 atoms in the primitive cell, and didn't keep that symmetry.", "Through its 6 O, Ac shares corners with 6 Np. Through its 6 O, each Np shares edges with 2 Np, and corners with 3 Ac and 2 Np (Np–O–Np 146 to 152°).", "No other structure of this formula was found to lie lower.", "The magnetic order is undecided, since the lowest states are too close to rank with confidence.", "Occupations of the f shells' natural orbitals, out of 1 for each spin, with U = 1 eV on Np: Np2, majority 0.99, 0.53, 0.35, 0.22, 0.16, 0.12, 0.10 and minority 0.46, 0.26, 0.19, 0.14, 0.10 × 2, 0.01; Np1, 0.56, 0.39, 0.26, 0.23, 0.19, 0.18, 0.02 in both spins. These 5f orbitals are found without spin–orbit coupling, which would mix them, so the real states are combinations of them.", "The electrons with a U may settle in several states, and this is the lowest that a search found in this cell. The orbitals with a U have less symmetry than the starting structure, and the atoms were free to follow.", "The band gap runs from the top of the valence bands at the zone-boundary point k = (0, 0, 0.5) in the majority spin to the bottom of the conduction bands at the zone-boundary point k = (1, 0, 0) in the other. The least direct gap within one spin lies at the zone-boundary point k = (0, 0, 0.5). Here k is in the reciprocal axes of the conventional cell."]}, "run_times": {"relaxation_and_ground_state": ["The learned potential PET-OMat, first guess at the structure, which DFT may not use (11 atoms): 10 s on 4 vCPUs (AMD EPYC).", "r²SCAN+U single point, 16 runs: from 52 s (11 atoms, 30 k-points, spin-polarised, light settings) to 2.9 min (22 atoms, 30 k-points, spin-polarised, light settings) on 4 vCPUs (Intel Xeon), summing to 26 min.", "r²SCAN+U single point, 20 runs (spin-polarised): from 16 s (11 atoms, 147 k-points, light settings) to 4.0 min (22 atoms, 5×5×5 k-mesh) on 16 vCPUs (Intel Xeon), summing to 30 min.", "r²SCAN+U search for the lowest filling of the orbitals, 3 runs (11 atoms, 18 k-points, spin-polarised, light settings): 37 s to 3.0 min each on 4 vCPUs (Intel Xeon), summing to 5.5 min.", "r²SCAN+U relaxation, 5 runs (spin-polarised): from 43 s (11 atoms, 54 k-points, 2 steps) to 7.2 min (22 atoms, 64 k-points, 12 steps) on 16 vCPUs (Intel Xeon), summing to 21 min.", "r²SCAN+U single point with band energies, 2 runs (11 atoms, 250 k-points, spin-polarised): 48 s (bands at 29 k-points) and 74 s (bands at 117 k-points) on 16 vCPUs (Intel Xeon).", "r²SCAN+U single point with band energies (11 atoms, 30 k-points, bands at 14 k-points, spin-polarised): 82 s on 4 vCPUs (Intel Xeon).", "r²SCAN+U+SOC single point with band energies, 2 runs (11 atoms, 30 k-points): 68 s (bands at 14 k-points) and 9.0 min (with a search for the band edges over many further k-points) on 16 vCPUs (Intel Xeon).", "Together these used 19 vCPU-hours."]}}